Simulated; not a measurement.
{"formula": "La2AgAs", "space_group": "Cmcm", "property": "electric field gradients and quadrupole couplings", "method": {"name": "r²SCAN+rVV10", "program": "dft", "known_error": "In our tests on 74 crystals, none a known magnet or with a U, 83 quadrupole couplings lay typically 10% from the measured ones, but small ones can be far off, and in four salts with nearly degenerate d orbitals Fe's Mössbauer splittings were mostly 1.6 to 3 times too large."}, "notes": ["The gradients are for atoms at rest. Vzz is the tensor's principal value of largest size. A coupling is the size of eQVzz/h, for the isotope's tabulated quadrupole moment Q (Stone, IAEA, INDC(NDS)-0833, 2021). A site's number counts its element's sites in the structure's order.", "The gradients are those of the magnetic state, whose order, uneven filling of the orbitals or slight distortion can give a site a gradient or an asymmetry that the structure's symmetry forbids. Where it makes a site's atoms differ, the largest is given. An NQR line leaves out the hyperfine field of that order, which would split it."], "caution": "Some of these results are doubtful; see the notes after them.", "values": {"sites": {"La1": {"Vzz_1e21_V_per_m2": 7.98, "asymmetry": 0.03, "isotope": "139La", "quadrupole_coupling_size_MHz": 39.8, "highest_NQR_line_MHz": 8.52}, "La2": {"Vzz_1e21_V_per_m2": -14.1, "asymmetry": 0.28, "isotope": "139La", "quadrupole_coupling_size_MHz": 70.2, "highest_NQR_line_MHz": 14.9}, "Ag": {"Vzz_1e21_V_per_m2": 12.9, "asymmetry": 0.74}, "As": {"Vzz_1e21_V_per_m2": -3.02, "asymmetry": 0.56, "Vzz_axis": "along c (towards a neighbouring La)", "isotope": "75As", "quadrupole_coupling_size_MHz": 22.7, "highest_NQR_line_MHz": 11.9}}}, "structure": {"cell": {"a": 4.166, "b": 19.439, "c": 5.895}, "sites": [["La", "4c", 0, 0.0785, 0.25], ["La", "4c", 0, 0.302, 0.25], ["Ag", "4c", 0, 0.4613, 0.25], ["As", "4c", 0, 0.6901, 0.25]], "relaxed_in": "r²SCAN+rVV10", "starting_structure": "a calculated one from the Open Quantum Materials Database"}, "ground_state": {"method": "r²SCAN+rVV10", "program": "dft", "energy_above_hull_meV_per_atom": 118, "magnetic_order": "ferromagnetic", "kind_of_order_is_decided_in_this_method": false}, "notes_on_the_results": {"notes": ["By Löwdin's projections, As's p orbital along the axis of Vzz holds 1.31 electrons, and the two across it 1.28 each on average. These counts move charge from anions to cations, so they compare only between sites with like neighbours, and to about 0.03 electron. In our tests an imbalance of under 0.2 electron followed the gradient poorly.", "At La1, La2 and Ag, a coarser mesh of k-points may change the gradient by up to a quarter, or by 0.04 × 10²¹ V/m² where it is small.", "The remaining notes are on the crystal's structure and ground state.", "The magnetic order is undecided, since a rougher run with opposed spins, which are slight within the atomic spheres, ended near or below parallel spins and wasn't followed up. DFT often gives a metal weak moments that the real one lacks, so this one's may not be real."]}, "run_times": {"this_property": ["r²SCAN+rVV10 single point with electric field gradients, 2 runs (8 atoms, spin-polarised): 43 s (900 k-points) and 67 s (1,800 k-points) on 16 vCPUs (AMD EPYC).", "r²SCAN+rVV10 single point (8 atoms, 400 k-points, spin-polarised): 43 s on 16 vCPUs (AMD EPYC).", "Together these used 41 vCPU-minutes."]}}